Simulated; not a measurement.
{"film": "amorphous InGaZnO₄", "defect": "one H in an oxygen vacancy", "method": "Plane-wave PAW DFT in VASP 6.6.1, with the potentials In_d, Ga_d_GW, Zn, O and H, at 450 eV, in a periodic amorphous cell of about 72 metal atoms, made self-consistent at the one k-point (¼, ¼, ¼). Each run begins with a rough one in PBEsol, which in a charged cell gives a BRMIX warning, as it starts from neutral atoms. Every run is a single point at a structure that r²SCAN relaxed in our DFT code, in a cell that a learned potential had quenched. A defect's structure is a minimum from a search about one site. It needn't be the lowest there, nor its charge the stable one. The cell has one defect for about 100 O, and a uniform background cancels any charge. Its O are matched to the perfect film's by the least movement, which also names any vacant site, and a distance from the defect is from the nearest of that site and its H. r²SCAN and LAK are meta-GGAs, and HSE06 is a screened hybrid. A shift is a core electron's binding energy, as XPS sees it, less its element's mean in the perfect cell. An initial-state shift has no hole, and is that of the depth of r²SCAN's 1s level, for the metals too. A shift with the hole comes from the cost in total energy of taking an electron from one atom's O 1s, In 3d, Ga 2p or Zn 2p shell and out of the cell, while the valence electrons relax, without spin, and the atoms and the other core electrons are held. That cost less the 1s level's depth is set against its mean over eight O, or two atoms of that metal, drawn at random from the perfect cell, and the difference is added to the initial-state shift. A defect's cell is aligned with the perfect one on the levels of the half of the atoms that lie furthest from the defect. The atoms described are any hydroxyl's O, the nearest metal to any H on metal and, where electrons are trapped, the nearby metal or pair of metals whose spheres gain most s electrons in r²SCAN. Beside an H, those must also match the metals that hold the electrons in our DFT code. If that leaves no O or no metal, the most changed one is added, which is that within 4 Å whose 1s level the defect moves most, up or down. In, Ga and Zn count as bonded to O within 2.65, 2.35 and 2.5 Å, and to H within 2.45, 2.2 and 2.25, and H to O within 1.3.", "film's_making": "The film is modelled by 8 cubic, periodic and stoichiometric cells of 168 atoms, with no surface and no hydrogen of their own. A learned potential cooled each from a melt, at 10 K/ps from 1,900 to 700 K, at no pressure. r²SCAN relaxed the cells to zero pressure, though a cube keeps a shear stress of about 1 GPa, and aged them: it put a vacancy (neutral, and +2) or a proton at each O, or a hydride beside each metal atom, relaxed, undid that and relaxed again, and kept any form that was over 0.04 eV lower with no O–O or metal–metal bond. A wider search can still find lower ones. A sputtered or ALD film isn't made so, and its structure may differ.", "known_errors": "An initial-state shift can have the wrong sign beside a defect: in our first 450 or so defects, r²SCAN's hole added 0.4 to 1.0 eV at a hydroxyl, and took 0.3 to 1.0 eV from a metal with trapped electrons, 0.2 ± 0.1 from a hydride's metal and 0.1 ± 0.2 from an O beside a vacancy. Beside a charged defect that was alone, with no free carriers, the shifts would be roughly 0.2 eV higher for each positive charge and lower for each negative one, which can be 100% of them, and that isn't added. The few drawn atoms leave the zero of the shifts with a hole unsure by about 0.04 eV, or 8% of a shift of 0.5 eV. In five defects' cells, a cutoff of 600 eV or four k-points moved r²SCAN's shifts by at most 0.01 eV, or 2% of their mean size. Between gases, such shifts were within about 5% of those of PySCF with all electrons, though each metal had only two or three gases. No larger cell was tried, and no second code has repeated a film.", "lab_check": "Against hydroxyls' measured O 1s shifts in eight crystalline hydroxides and oxyhydroxides, r²SCAN's were 14% (0.16 eV) off on average, mostly too small, which passes our bar of 25%. LAK's and HSE06's were 12% off. In amorphous InGaZnO₄, ZnGa₂O₄ and ZnAl₂O₄, seven separations of O 1s from a metal's line, less the same in that metal's own oxide, were 92% (0.23 eV) off in r²SCAN, which misses that bar, though the sources themselves scatter by 0.1 to 0.3 eV. The shifts of metal–metal bonds in GaSe and InSe had the right sign and were 33% too small, but are too few for a test. No shift at a vacancy or a hydride was checked.", "series": "XPS shifts: single H atoms in oxygen vacancies in amorphous InGaZnO₄", "cell": {"name": "cell 8, site 121", "atoms_with_no_defect": "In24 Ga24 Zn24 O96", "side_Å": 12.92, "film's_density_g/cm³": 5.84}, "charge": "−1", "hydrogen_is": "H on metal", "metals_about_the_vacant_site_in_the_perfect_film": "GaZn2", "atoms_within_4_Å_of_the_defect_or_described_below,_by_their_numbers_in_this_cell,_xyz_in_Å": "the vacant site: 0.07 0.14 -0.56; H 167: 0.00 0.00 0.00; Ga 27: 1.57 0.13 0.32; Zn 70: -0.81 1.82 -0.33; Zn 63: -0.95 -0.76 -2.20; O 75: -1.88 0.96 -1.75; O 139: 2.43 0.53 -1.27; O 94: 1.69 1.43 1.65; O 84: -1.53 -2.16 -0.96; O 85: 2.28 -1.35 1.17; O 121: 0.77 -1.35 -3.02; O 73: -1.51 2.08 1.60; O 95: -3.15 0.05 0.51; Zn 66: 0.10 1.61 2.78; Ga 29: 2.19 -0.30 -2.95; Zn 57: 1.18 -1.42 2.77; Ga 25: -2.92 -1.71 0.11; Zn 52: -2.94 0.86 2.26; In 16: 1.05 3.83 -0.09; O 148: 0.13 -0.12 3.86; O 97: -0.57 1.41 -4.21; Ga 44: 3.17 2.19 -2.03; O 164: -0.04 -2.89 2.76", "about_this_form": ["In r²SCAN this form's highest filled level lies over the conduction edge or within 0.3 eV of it, so in a larger cell the band may take its electrons.", "Its H is bonded as at charge +1, and metals nearby trap the two further electrons. Except in Ga-rich films with no In, such forms nearly always lie over their site's form at +1 in HSE06, even with the Fermi level at the conduction edge."], "atoms": [{"line": "O 1s of atom 75", "is": "the most changed O within 4 Å", "neighbours_(and_how_many_O_each_metal_has)": "Zn at 1.97 Å (2 O), Zn at 2.01 Å (4 O), In at 2.20 Å (6 O), In at 2.23 Å (6 O)", "from_the_defect_Å": 2.42, "in_the_perfect_film": "Zn at 1.96 Å (4 O), In at 2.10 Å (6 O), In at 2.11 Å (6 O), Zn at 2.25 Å (5 O)", "moved_from_there_Å": 0.37, "initial-state_shift_in_r²SCAN_eV": 0.05, "of_which_the_change_from_the_perfect_film_eV": 0.57, "shift_with_the_hole_eV": {"r²SCAN": -0.3, "LAK": -0.34, "HSE06": -0.33}}, {"line": "Ga 2p of atom 27", "is": "the nearest metal to an H on metal", "neighbours": "O at 1.85, 1.85 and 1.87 Å; H at 1.61 Å; nearest metal Zn at 2.93 Å", "from_the_defect_Å": 1.61, "in_the_perfect_film": "O at 1.80, 1.85, 1.87 and 1.88 Å; nearest metal Zn at 3.07 Å", "moved_from_there_Å": 0.09, "initial-state_shift_in_r²SCAN_eV": 0.2, "of_which_the_change_from_the_perfect_film_eV": 0.53, "shift_with_the_hole_eV": {"r²SCAN": 0.01, "LAK": -0.04, "HSE06": -0.01}}, {"line": "In 3d of atom 16", "is": "a metal with a share of the trapped electrons", "neighbours": "O at 2.13, 2.19, 2.20 and 2.51 Å; nearest metal Zn at 2.75 Å", "from_the_defect_Å": 3.85, "in_the_perfect_film": "O at 2.11, 2.12, 2.12, 2.12 and 2.28 Å; nearest metal Ga at 2.95 Å", "moved_from_there_Å": 0.3, "s_electrons_gained_in_r²SCAN": 0.17, "initial-state_shift_in_r²SCAN_eV": -0.24, "of_which_the_change_from_the_perfect_film_eV": -0.17, "shift_with_the_hole_eV": {"r²SCAN": -0.79, "LAK": -0.82, "HSE06": -0.88}}, {"line": "Zn 2p of atom 70", "is": "a metal with a share of the trapped electrons", "neighbours": "O at 1.97 and 2.07 Å; H at 2.02 Å; nearest metal In at 2.75 Å", "from_the_defect_Å": 1.91, "in_the_perfect_film": "O at 1.92, 1.96, 1.97 and 2.10 Å; nearest metal Zn at 2.95 Å", "moved_from_there_Å": 0.82, "s_electrons_gained_in_r²SCAN": 0.07, "initial-state_shift_in_r²SCAN_eV": 0.89, "of_which_the_change_from_the_perfect_film_eV": 1.18, "shift_with_the_hole_eV": {"r²SCAN": 0.17, "LAK": 0.13, "HSE06": 0.15}}], "other_atoms_within_4_Å": {"columns": "the atom (and its neighbours), its distance from the defect in Å, its initial-state shift in r²SCAN, and the change in that from the perfect film, in eV", "rows": ["Zn 63 (4 O, was 5 O) 2.13 -0.17 0.44", "O 139 (Ga3) 2.50 0.34 0.04", "O 94 (InGaZn) 2.76 -0.04 -0.26", "O 84 (InGaZn) 2.82 -0.11 0.23", "O 85 (InGaZn2) 2.90 0.00 -0.01", "O 121 (GaZn2, was InGaZn2) 2.96 -0.07 -0.13", "O 73 (GaZn3) 3.02 0.24 -0.10", "O 95 (InGaZn, was InGaZn2) 3.19 -0.44 -0.22", "Zn 66 (4 O) 3.21 -0.19 -0.07", "Ga 29 (4 O) 3.22 0.16 -0.08", "Zn 57 (4 O) 3.33 0.02 0.07", "Ga 25 (4 O) 3.39 -0.33 -0.13", "Zn 52 (4 O) 3.80 -0.46 -0.04", "O 148 (InZn3) 3.86 0.11 0.01", "O 97 (In2Ga) 3.91 -0.32 0.20", "Ga 44 (5 O) 3.99 0.35 0.15", "O 164 (GaZn2) 4.00 -0.40 -0.05"]}, "initial-state_shifts_in_r²SCAN_of_the_cell's_95_O": {"mean_change_from_the_perfect_film_of_the_11_within_4_Å_eV": 0.02, "greatest_eV": {"here": 0.96, "at_the_same_sites_in_the_perfect_film": 0.99}, "number_over_+0.8_eV": {"here": 1, "at_the_same_sites_in_the_perfect_film": 1}}, "rough_addition_to_the_shifts_beside_the_defect_if_it_were_alone,_with_no_background_or_free_carriers,_as_a_point_charge_in_the_film's_calculated_static_permittivity_eV": -0.2, "mean_seconds_for_one_hole_on_16_vCPUs,_with_the_last_two_starting_from_r²SCAN's_orbitals": {"the start in PBEsol": 261, "r²SCAN": 484, "LAK": 532, "HSE06": 2989}, "run_times": ["r²SCAN ground state, with core levels and field gradients, in VASP, 2 runs (168 atoms): 492 to 579 s each on 16 vCPUs (AMD EPYC, Intel Xeon).", "single points with a core hole in r²SCAN, then LAK, then HSE06, in VASP, 4 runs (168 atoms): 3,774 to 5,289 s each on 16 vCPUs (AMD EPYC, Intel Xeon).", "LAK ground state, with core levels and field gradients, in VASP (168 atoms): 1,017 s on 16 vCPUs (AMD EPYC).", "HSE06 ground state, with core levels and field gradients, in VASP (168 atoms): 3,871 s on 16 vCPUs (AMD EPYC)."]}